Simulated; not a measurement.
{"formula": "K2Se", "space_group": "Fm-3m", "property": "orbital make-up of the electronic states", "method": {"name": "r²SCAN+rVV10, with Löwdin's projections of the states", "program": "our DFT code", "known_error": "In our tests on 61 crystals, our DFT code and VASP agreed within 0.05 eV on a centre and 1 point on a share nine times in ten, but another choice of orbitals often changes a share by 10 to 60% of itself, and typically moves a centre by 0.1 eV, or by 0.3 for an early metal's d and 0.7 for a metal's p."}, "notes": ["Our DFT code projects the states on free atoms' orbitals, made orthogonal by Löwdin's method, and our own script averages over energy, so counts and shares are approximate.", "A shell's centre is the mean energy of the middle 80% of its filled states, over all its element's atoms, and its marks are the means around their 10% and 90% points. Its count includes its share of the bonds, so a formally empty shell has one too.", "Energies are from the valence-band top, and states are counted down to −17 eV. A shell may have gaps between its marks, so its centre is a mean and needn't be a level. Weight in a distant band can pull a mark far out, and the centre too.", "The shares of the highest filled and the lowest empty state are means over any states that are degenerate with them. Those within 0.3 eV can differ, since a flatter band nearby can outweigh that state.", "These states are calculated without spin–orbit coupling, which would split Se 4p.", "The remaining notes are on the crystal's structure and ground state.", "The gap in r²SCAN+rVV10 is typically 20 to 30% too narrow, by our tests."], "caution": "Some of these results are doubtful; see the notes after them.", "structure": {"cell": {"a": 7.628}, "sites": [["K", "8c", 0.25, 0.25, 0.25], ["Se", "4a", 0, 0, 0]], "relaxed_in": "r²SCAN+rVV10", "starting_structure": "a measured one from the Crystallography Open Database"}, "values": {"filled_shells": {"K 3p": {"electrons_per_atom": 6.0, "centre_eV": -13.16, "lower_mark_eV": -13.3, "upper_mark_eV": -13.0}, "Se 4p": {"electrons_per_atom": 5.4, "centre_eV": -0.21, "lower_mark_eV": -0.6, "upper_mark_eV": 0.0}}, "shares_within_0.3_eV_of_the_valence_band_top_percent": {"Se 4p": 94, "the rest": 6}, "shares_within_0.3_eV_of_the_conduction_band_bottom_percent": {"Se 4p": 4, "the rest": 96}, "shares_of_the_highest_filled_state_percent": {"Se 4p": 97, "the rest": 3}, "shares_of_the_lowest_empty_state_percent": {"the rest": 100}}, "ground_state": {"method": "r²SCAN+rVV10", "program": "our DFT code", "energy_above_hull_meV_per_atom": 0, "magnetic_order": "none"}, "notes_on_the_results": {"notes": ["The highest energy at which K 3p holds most of the states is −12.98 eV, and the next band begins 2.55 eV above that.", "The rest of the states lies in shells that aren't named, such as most elements' outer s, or in no orbital, as between the atoms. At the conduction-band bottom it is so large that the named shells are a poor description. Most metals' empty p shells aren't projected on, so their neighbours' counts and shares take in part of that weight."]}, "run_times": {"this_property": ["Our DFT code, r²SCAN+rVV10 single point with density of states (3 atoms, 6×6×6 k-mesh, 13×13×13 k-mesh for the density of states): 9 s on 4 vCPUs (AMD EPYC)."]}}